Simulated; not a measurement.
{"formula": "C8H7N3O3", "space_group": "Cc", "property": "refractive index and optical absorption", "method": {"name": "r²SCAN+rVV10 by independent particles, moved to HSE06's gap, without excitons, local fields, phonons or spin–orbit coupling", "program": "dft", "known_error": "In our tests on three crystals of molecules or rare-gas atoms the refractive index was 6 to 9% too high, partly because their relaxed cells are denser than the measured ones."}, "notes": ["Local fields, which are strong in a molecule or a molecular ion, would lower the index most along its bonds, and can halve the birefringence, though they hardly changed a carbonate's.", "The onsets rest on HSE06's gap, which is too narrow in such crystals, and leave out excitons, which lower a real edge and so take back much of that error, or reverse it. In our two tests, that gap lay 0.3 and 0.4 eV above the measured edge of absorption.", "Coordinates of k are in the reciprocal axes of the conventional cell."], "caution": "The crystal's structure or ground state is in some doubt; see the notes after the results.", "values": {"refractive_index_at_long_wavelengths": 1.96, "electronic_permittivity": 3.84, "refractive_index_at_589_nm": 2.14, "refractive_index_at_589_nm_by_polarisation": {"along b": 1.98, "nearly perpendicular to the bc plane": 2.0, "at 3° from c": 2.4}, "birefringence_at_long_wavelengths": 0.315, "birefringence_at_589_nm": 0.423, "abbe_number": 5.2, "onset_of_direct_absorption_at_1_per_μm_eV": 2.79, "onset_above_band_gap_eV": 0.07, "onset_of_direct_absorption_at_10_per_μm_eV": 3.01, "direct_absorption_at_589_nm_per_μm": 0, "efficiency_of_an_ideal_solar_cell_0.5_μm_thick_by_direct_absorption_percent": 7.2}, "structure": {"cell": {"a": 7.368, "b": 19.286, "c": 5.991, "beta": 107.35}, "sites": [["C", "4a", 0, 0.056, 0], ["C", "4a", 0.0535, 0.1218, 0.6772], ["C", "4a", 0.1192, 0.0879, 0.8899], ["C", "4a", 0.2338, 0.4082, 0.1762], ["C", "4a", 0.3057, 0.4418, 0.3888], ["C", "4a", 0.3123, 0.274, 0.5698], ["C", "4a", 0.3574, 0.376, 0.0708], ["C", "4a", 0.4446, 0.2399, 0.4738], ["H", "4a", 0.0585, 0.0314, 0.168], ["H", "4a", 0.0956, 0.2497, 0.069], ["H", "4a", 0.0819, 0.4069, 0.0904], ["H", "4a", 0.151, 0.1453, 0.5961], ["H", "4a", 0.1331, 0.3366, 0.797], ["H", "4a", 0.1592, 0.2695, 0.4899], ["H", "4a", 0.2082, 0.4655, 0.47], ["O", "4a", 0.3856, 0.0481, 0.1745], ["O", "4a", 0.4001, 0.2016, 0.3006], ["O", "4a", 0.4265, 0.1188, 0.9134], ["N", "4a", 0.2794, 0.3416, 0.8602], ["N", "4a", 0.3246, 0.0847, 0.0004], ["N", "4a", 0.39, 0.3093, 0.76]], "relaxed_in": "r²SCAN+rVV10", "starting_structure": "a measured one from the Crystallography Open Database"}, "ground_state": {"method": "r²SCAN+rVV10", "program": "dft", "energy_above_hull_meV_per_atom": 434, "magnetic_order": "none"}, "notes_on_the_results": {"notes": ["Every transition is moved up by 0.75 eV, which makes the least direct gap 2.75 eV, as in HSE06. The band gap in HSE06 is 2.72 eV, and without phonons nothing is absorbed between the two.", "The transition across r²SCAN+rVV10's least direct gap, at the zone-boundary point k = (0, 1, 0), is weak: its Kane energy 2|p|²/m is 0.04 eV, as a mean over polarisations. The first transition at that point whose mean Kane energy is 1 eV or more lies 0.35 eV higher.", "The polarisations' onsets lie close together: their spread, from where one reaches 1 per μm to where all do, is 0.05 eV.", "Up to 10 eV, the mean ε₂, smoothed by 0.1 eV, has 5 peaks, of which the lowest in energy and the most prominent are 7.0 at 3.6 eV, 2.8 at 4.3 eV, 4.3 at 5.4 eV and 1.7 at 6.8 eV.", "Sunlight (AM1.5G) offers 3.8 mA/cm² above the band gap of 2.72 eV, of which a film 500 nm thick on a mirror, with no reflection at its front, absorbs 3.2. With only the radiative loss of a perfect absorber with that gap, a film's efficiency would be 7.2%.", "The remaining notes are on the crystal's structure and ground state.", "In our tests on crystals of molecules, so narrow a gap in r²SCAN+rVV10 was typically 25 to 40% narrower than HSE06's, which may itself be too narrow."]}, "run_times": {"this_property": ["HSE06 single point with band energies (42 atoms, 24 k-points, bands at 4 k-points): 42 s on 16 vCPUs (AMD EPYC).", "r²SCAN+rVV10 single point with independent-particle optics (42 atoms, 40 k-points, 172 bands, k·p interpolation between the k-points): 31 s on 16 vCPUs (AMD EPYC).", "r²SCAN+rVV10 single point with independent-particle optics (42 atoms, 40 k-points, 1 k-point for the optics, 55 empty bands): 33 s on 16 vCPUs (AMD EPYC).", "Together these used 28 vCPU-minutes."]}}